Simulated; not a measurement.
{"formula": "AlAs", "space_group": "P4_2/mnm", "property": "band gap", "method": {"name": "HSE06, without phonons or spin–orbit coupling, but for the values that name the coupling", "program": "dft", "known_error": "In our tests on 150 semiconductors to which it gave 1 to 4 eV, HSE06 missed the measured gap by 0.3 eV on average, and was up to about 1 eV too narrow in ionic ones."}, "notes": ["HSE06's band edges were sought on its k-mesh, at points where the ground state's bands lie at or near their edges, and where its own levels pointed to a narrower gap. So a place that symmetry doesn't fix is usually taken from those bands, and is only rough.", "In our tests on 16 gaps under 4 eV, HSE06 with the coupling was 0.2 eV narrower than measured on average, and it can be 1 eV narrower in an ionic crystal.", "Coordinates of k are in the reciprocal axes of the conventional cell."], "structure": {"cell": {"a": 6.894, "c": 4.034}, "sites": [["Al", "4f", 0.1722, 0.1722, 0], ["As", "4g", 0.1867, 0.8133, 0]], "relaxed_in": "r²SCAN", "starting_structure": "a calculated one from the Alexandria database"}, "values": {"band_gap_eV": 2.06, "gap_type": "indirect", "valence_top_at": "near k = (0.07, 0.07, 0)", "conduction_bottom_at": "A", "least_direct_gap_eV": 2.28, "least_direct_gap_at": "near k = (0.04, 0.04, 0)", "band_gap_with_spin_orbit_eV": 2.0}, "measured": ["Measured on AlAs (F-43m): band gap 2.16 eV (approximate).", "Measured on AlAs (zincblende, F-43m): band gap 2.13 eV (300 K, indirect).", "Measured on AlAs (phase not stated): band gap 2.24 eV (4 K).", "Measured on AlAs (zincblende, F-43m): smallest direct gap 2.95 eV (300 K).", "Measured on AlAs (zinc blende, F-43m): smallest direct gap 3.03 eV (300 K).", "Measured on AlAs (zincblende, F-43m): smallest direct gap 3.1 eV (low temperature)."], "ground_state": {"method": "r²SCAN", "program": "dft", "energy_above_hull_meV_per_atom": 73, "band_gap_eV": 1.79, "magnetic_order": "none"}, "notes_on_the_results": {"notes": ["The gap with spin–orbit coupling is HSE06's, less the 0.06 eV that the coupling takes from the gap in r²SCAN on this structure.", "The remaining notes are on the crystal's structure and ground state.", "The crystal lies 73 meV per atom above another structure of this formula, a measured one (COD 1540257) in space group F-43m."]}, "run_times": {"this_property": ["HSE06 single point with band energies (8 atoms, 54 k-points, bands at 2 k-points): 14 s on 16 vCPUs (AMD EPYC).", "r²SCAN+SOC single point with band energies (8 atoms, 48 k-points, with a search for the band edges over many further k-points): 7 s on 16 vCPUs (AMD EPYC).", "Together these used 5.6 vCPU-minutes.", "Of these, the runs added for a study of the band edges with spin–orbit coupling (methods run: r²SCAN+SOC) used 1.9 vCPU-minutes.", "A calculation may also rest on runs that weren't added for it."]}}